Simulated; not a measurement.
{"formula": "K2LiPSe4", "space_group": "Fddd", "property": "band gap", "method": {"name": "HSE06, without phonons or spin–orbit coupling, but for the values that name the coupling", "program": "dft", "known_error": "In our tests on 150 semiconductors to which it gave 1 to 4 eV, HSE06 missed the measured gap by 0.3 eV on average, and was up to about 1 eV too narrow in ionic ones."}, "notes": ["HSE06's band edges were sought on its k-mesh, at points where the ground state's bands lie at or near their edges, and where its own levels pointed to a narrower gap. So a place that symmetry doesn't fix is usually taken from those bands, and is only rough.", "Coordinates of k are in the reciprocal axes of the conventional cell."], "values": {"band_gap_eV": 2.45, "gap_type": "indirect", "valence_top_at": "Γ", "conduction_bottom_at": "near k = (0.4, 0, 0)", "least_direct_gap_eV": 2.54, "least_direct_gap_at": "near k = (0.47, 0, 0)", "band_gap_with_spin_orbit_eV": 2.45}, "structure": {"origin_choice": 2, "cell": {"a": 5.917, "b": 13.046, "c": 24.065}, "sites": [["K", "16g", 0.125, 0.125, 0.3077], ["Li", "8a", 0.125, 0.125, 0.125], ["P", "8b", 0.125, 0.125, 0.625], ["Se", "32h", 0.0856, 0.2749, 0.8221]], "relaxed_in": "r²SCAN+rVV10", "starting_structure": "a calculated one from the Alexandria database"}, "ground_state": {"method": "r²SCAN+rVV10", "program": "dft", "energy_above_hull_meV_per_atom": 62, "band_gap_eV": 1.8, "magnetic_order": "none"}, "notes_on_the_results": {"notes": ["Spin–orbit coupling doesn't change the gap in r²SCAN on this structure, and so is taken not to change HSE06's."]}, "run_times": {"this_property": ["HSE06 single point with band energies (16 atoms, 24 k-points, bands at 3 k-points): 42 s on 16 vCPUs (Intel Xeon).", "r²SCAN single point, 2 runs (16 atoms): 10 s (20 k-points) and 43 s (120 k-points) on 4 vCPUs (Intel Xeon).", "r²SCAN single point with band energies, 2 runs (16 atoms, 20 k-points): 10 s (bands at 42 k-points) and 12 s (bands at 28 k-points) on 16 vCPUs.", "r²SCAN single point with band energies (16 atoms, 20 k-points, bands at 15 k-points): 22 s on 4 vCPUs (Intel Xeon).", "r²SCAN+SOC single point with band energies (16 atoms, 20 k-points, with a search for the band edges over many further k-points): 40 s on 16 vCPUs (Intel Xeon).", "Together these used 33 vCPU-minutes.", "Of these, the runs added for a study of the band edges with spin–orbit coupling (methods run: r²SCAN, r²SCAN+SOC) used 22 vCPU-minutes.", "A calculation may also rest on runs that weren't added for it."]}}